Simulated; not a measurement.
{"formula": "RhPt7B3", "space_group": "Cm", "property": "relaxed structure and formation energy", "method": {"name": "r²SCAN", "program": "our DFT code", "known_error": "On alloys and other crystals with few anions or none in our tests, it missed measured formation enthalpies by 0.05 eV per atom and volumes by 1.5% on average. Its competing phases and elements may have used any of our builds. Put on one zero, their energies agreed within 0.13 meV per atom in nine of ten, but about one magnetic run in fifty ended in another state."}, "notes": ["The values with spin–orbit coupling rest on a further run, with no atom moved. All the others leave it out. In our tests on six compounds, our DFT code and VASP differed by 0.01 eV per atom on average in the coupling's effect on the formation energy.", "The hull is built from a list of measured and predicted phases of these elements, in the same method. Most of those were relaxed by a learned potential and then loosely by DFT, which in a few left the potential's cell as it was.", "In our tests the cohesive energies of 22 transition metals missed by 0.4 eV per atom on average, and a compound carries its elements' errors in proportion.", "The states at the Fermi level are averaged over about 0.1 eV.", "A label such as Pt1 counts that element's sites, in the structure's order.", "The formation energy is relative to fcc Rh, fcc Pt and α-rhombohedral B.", "Our list of phases has no other structure of this formula, so none was compared."], "caution": "Some of these results are doubtful; see the notes after them.", "structure": {"cell": {"a": 11.851, "b": 6.423, "c": 4.376, "beta": 118.3}, "sites": [["Rh", "2a", 0, 0, 0], ["Pt", "2a", 0.2507, 0, 0.5027], ["Pt", "2a", 0.4952, 0, 1.0025], ["Pt", "2a", 0.7501, 0, 0.503], ["Pt", "4b", 0.3029, 0.2459, 1.0705], ["Pt", "4b", 0.5511, 0.248, 0.5782], ["B", "2a", 0.917, 0, 0.4092], ["B", "4b", 0.1345, 0.2477, 0.153]], "relaxed_in": "r²SCAN", "before_relaxation": {"source": "a calculated one from the Alexandria database", "space_group": "Cm", "cell": {"a": 9.406, "b": 6.574, "c": 5.14, "beta": 110.36}, "sites": [["Rh", "2a", 0, 0, 0], ["Pt", "2a", 0.2487, 0, 0.4963], ["Pt", "2a", 0.506, 0, 0.9834], ["Pt", "2a", 0.7313, 0, 0.5246], ["Pt", "4b", 0.2545, 0.2355, 0.9836], ["Pt", "4b", 0.4868, 0.2617, 0.5108], ["B", "2a", 0.8526, 0, 0.2349], ["B", "4b", 0.1209, 0.249, 0.2478]]}}, "values": {"formation_energy_eV_per_atom": -0.248, "energy_above_hull_meV_per_atom": 27, "cohesive_energy_eV_per_atom": 6.05, "band_gap_eV": 0.0, "states_at_fermi_level_per_eV_per_atom": 0.45, "unenhanced_sommerfeld_coefficient_mJ_per_K2_per_mol_of_atoms": 1.07, "density_g_per_cm3": 17.0, "volume_Å3_per_atom": 13.33, "magnetic_order": "none", "formation_energy_with_spin_orbit_eV_per_atom": -0.22, "band_gap_with_spin_orbit_eV": 0.0, "states_at_fermi_level_with_spin_orbit_per_eV_per_atom": 0.47, "dimensions_of_bonding": 3, "is_polar": true, "nearest_neighbours_Å": {"Rh–B": 2.12, "Pt–B": 2.14}, "neighbours": {"Rh": "4 B (2 at 2.12, 1 at 2.29 and 1 at 2.42 Å) and 8 Pt at 2.72 to 2.98 Å", "Pt1 and Pt4": "2 B at 2.18 to 2.19 Å (93 to 102° apart), 7 Pt at 2.68 to 3.01 Å and 1 Rh at 2.73 to 2.98 Å", "Pt2": "2 B at 2.18 Å (96° apart) and 8 Pt at 2.68 to 2.90 Å", "Pt3": "3 B at 2.20 Å, 1 Rh at 2.72 Å and 7 Pt at 2.76 to 2.99 Å", "Pt5": "3 B (1 at 2.14, 1 at 2.22 and 1 at 2.49 Å), 6 Pt at 2.72 to 3.01 Å and 2 Rh at 2.73 and 2.82 Å", "B1": "5 Pt (2 at 2.14, 2 at 2.19 and 1 at 2.20 Å) and 2 Rh at 2.29 and 2.42 Å", "B2": "1 Rh at 2.12 Å and 6 Pt at 2.18 to 2.49 Å"}, "lowest_mixture_of_other_formulas": [{"formula": "Pt3B", "space_group": "P222_1", "share_of_atoms": 0.727, "formation_energy_eV_per_atom": -0.238, "structure_is_by_analogy": true}, {"formula": "RhPtB", "space_group": "Pnma", "share_of_atoms": 0.273, "formation_energy_eV_per_atom": -0.374, "structure_is_from": "our own calculations"}], "energy_above_that_mixture_meV_per_atom": 27}, "notes_on_the_results": {"notes": ["DFT reaches this structure both by itself and after a learned potential has taken the relaxation's first steps. No distortion of lower symmetry was looked for, except any that an order of spins or orbitals brings, so the crystal may be unstable against one.", "The crystal's relaxation moved far from the starting structure.", "No lower state came from starting with parallel or opposed spins."]}, "run_times": {"relaxation_and_ground_state": ["The learned potential PET-MAD, first guess at the structure, which DFT may not use (11 atoms): 14 s on 4 vCPUs (Intel Xeon).", "Our DFT code, r²SCAN single point, 6 runs (11 atoms): from 18 s (60 k-points, spin-polarised) to 21 s (256 k-points, light settings) on 4 vCPUs (AMD EPYC), summing to 2.0 min.", "Our DFT code, r²SCAN single point, 9 runs: from 6 s (11 atoms, 216 k-points, spin-polarised, light settings) to 40 s (22 atoms, 128 k-points, spin-polarised, light settings) on 16 vCPUs (AMD EPYC), summing to 3.3 min.", "Our DFT code, r²SCAN relaxation, 5 runs (11 atoms): from 10 s (105 k-points, 5 steps) to 52 s (600 k-points, 8 steps) on 16 vCPUs (AMD EPYC), summing to 2.5 min.", "Our DFT code, r²SCAN single point with band energies (11 atoms, 324 k-points, bands at 384 k-points): 31 s on 16 vCPUs (AMD EPYC).", "Our DFT code, r²SCAN single point with density of states (11 atoms, 135 k-points, 1,080-point k-mesh for the density of states): 16 s on 16 vCPUs (AMD EPYC).", "Our DFT code, r²SCAN+SOC single point with density of states (11 atoms, 135 k-points, 1,080-point k-mesh for the density of states): 61 s on 16 vCPUs (AMD EPYC).", "Together these used 2.2 vCPU-hours."]}}